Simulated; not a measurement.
{"formula": "CaMg2As2", "space_group": "P-3m1", "property": "point defect", "of": {"defect": "Mg vacancy"}, "method": {"name": "HSE06 supercell at one k-point, with the atoms held where r²SCAN left them after a search in PBEsol, and corrected for its size", "program": "VASP 6.6.1, with our DFT code for the band gap and the permittivities, and pydefect 0.10.1 for the correction"}, "notes": ["Charges from +4 to −2 were calculated, in a supercell of 50 atoms whose images lie 10.4 Å apart. There, at one mean-value k-point, away from Γ, VASP relaxed 28 defect structures with PBEsol, and then, with r²SCAN, the best at each charge that the defect held. A relaxation stops, often at its first step in the second functional, once it is predicted to gain under 4 meV more in the first or 8 meV in the second, and that gain is counted. One that runs out of steps may have up to 50 meV left. The size correction (after Kumagai and Oba) uses a static permittivity of 13.2 to 15.6 by axis.", "A shallow level's depth isn't the hybrid's own, since the model takes its mass and permittivity from the study in r²SCAN.", "The remaining notes are on the crystal's structure and ground state.", "The gap in r²SCAN is typically 20 to 30% too narrow, by our tests."], "caution": "Some of these results are doubtful; see the notes after them.", "structure": {"cell": {"a": 4.347, "c": 7.117}, "sites": [["Ca", "1a", 0, 0, 0], ["Mg", "2d", "1/3", "2/3", 0.3662], ["As", "2d", "1/3", "2/3", 0.7492]], "relaxed_in": "r²SCAN", "starting_structure": "a measured one from the Crystallography Open Database"}, "values": {"host_band_gap_eV": 1.91, "stable_charges": [2, -1, -2], "further_charges_may_be_stable": true, "transition_levels": [{"charges": "+2/-1", "above_valence_band_eV": 0.05, "below_conduction_band_eV": 1.86}, {"charges": "-1/-2", "above_valence_band_eV": 0.11, "below_conduction_band_eV": 1.8, "kind": "shallow acceptor"}]}, "ground_state": {"method": "r²SCAN", "program": "our DFT code", "energy_above_hull_meV_per_atom": 0, "magnetic_order": "none"}, "notes_on_the_results": {"notes": ["VASP then ran HSE06 on five of the defect's structures and on the perfect cell, with the atoms held. Those are the states that were stable in r²SCAN or might become so, and the hybrid hasn't tested any other charge. The valence-band top is the perfect cell's highest level, moved by r²SCAN's step from its k-point to the true top, and the gap of 1.9 eV is HSE06's by our DFT code.", "As the Fermi level rises through the gap, the defect's charge goes from +2 to −1, then −2. (+2/−1) lies 0.05 eV above the valence-band top and 1.86 eV below the conduction-band bottom. It takes more than one electron at once (negative U), and there the charge +1 lies at most 0.10 eV higher (as −1 with free holes) and 0 lies 0.03 eV higher by a hydrogen-like estimate. (−1/−2) is shallow: no deeper state of its hole was found, and a hydrogen-like model with a calculated band mass of 0.38 free-electron masses binds it by roughly 0.11 eV.", "Counting from the valence-band top, the study from r²SCAN's energies, in the same gap, has (0/−1) shallow, about 0.026 eV from the valence-band top by a hydrogen-like model; (−1/−2) shallow, about 0.11 eV from the valence-band top by a hydrogen-like model.", "At a charge of −2, its 4 nearest As (at first 2.64 to 2.73 Å away) move about 0.1 Å outwards, and its 3 nearest Mg (at first 3.15 Å away) move about 0.25 Å inwards. At a charge of +2, one As atom nearby moves 2.7 Å, into the empty site, and then has 3 As at 2.64 to 2.67 Å and 3 Mg at 3.10 to 3.14 Å.", "In HSE06 some of the charge is in a band at a charge of −1, so that state is left out.", "At a charge of 0 or above, the vacancy's holes can bond the anions around it in many ways. So further starting structures brought those anions together, or moved one towards the empty site. The most promising new structures, if any, were also relaxed in r²SCAN, and count where it finds them clearly lower. A still lower one isn't ruled out. That near the valence-band top, and at so high a charge, (+2/−1) may not lie in the gap at all, given the error of the correction for the cell's size.", "These further numbers aren't settled. A state at a charge of −1 isn't counted, since some of the charge is in a band. If it is counted, then by HSE06's own states, at +3, +2, 0, −1 and −2, (−1/−2) lies 0.34 eV above the valence-band top. The energy of so spread a hole depends on the cell. At its one k-point, the perfect crystal's highest filled level lies 0.21 eV below the valence-band top, and the hole gains up to 0.11 eV by exchange with itself.", "At a charge of +2 it has in effect become As on Mg's site beside a vacancy of As. No barrier to that change was calculated, so a plain vacancy may persist, with other levels. Only the nearest neighbours are listed, so longer bonds may be left out.", "A charge of 0 came out stable in r²SCAN, and here its energy is only an estimate, so the level that skips it may be false."], "on_the_method": {"known_error": "This sort of defect wasn't checked systematically, but donors' levels deeper than 0.1 eV were 0.3 eV from measured ones on average, and anion vacancies' 0.5 eV."}}, "run_times": {"this_property": ["Our DFT code, r²SCAN single point (5 atoms, 108 k-points): 4 s on 4 vCPUs (AMD EPYC).", "Our DFT code, HSE06 single point with band energies (5 atoms, 108 k-points, bands at 2 k-points): 23 s on 16 vCPUs (AMD EPYC).", "Our DFT code, r²SCAN single point with band energies (5 atoms, 196 k-points, bands at 4 k-points): 5 s on 4 vCPUs (AMD EPYC).", "Our DFT code, r²SCAN DFPT Γ-point phonons, permittivity and Born charges with their ground state (5 atoms, 144 k-points, 405-point k-mesh for the density and further k-points of its own for the field's response): 19 s on 16 vCPUs (AMD EPYC).", "pydefect, finite-size charge corrections, 30 runs: 2 to 3 s each on 4 vCPUs (AMD EPYC), summing to 75 s.", "Its runs, timed or not, include those on the perfect crystal, and the semilocal search for the defect's structures."]}}